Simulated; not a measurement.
{"formula": "La4AuAl", "space_group": "P2_1/m", "property": "plasma frequency and Fermi velocity", "method": {"name": "r²SCAN", "program": "The DFT code and BoltzTraP2 26.3.1", "known_error": "In our tests on 28 metals, its plasma frequencies missed the measured ones by 13% in the median and were mostly too high, most of all in the magnets Fe and FeSn, at 1.7 and 2.6 times the measured."}, "notes": ["BoltzTraP2 interpolated the bands from 3346 irreducible k-points. The sums over the Fermi surface are at 300 K, without spin–orbit coupling. The plasma frequency is Drude's, unscreened. All electrons are taken to have one mean free path λ, which isn't calculated. Correlations that make electrons heavier are left out."], "structure": {"cell": {"a": 5.522, "b": 7.277, "c": 9.155, "beta": 97.58}, "sites": [["La", "2e", 0.1875, 0.25, 0.0589], ["La", "2e", 0.7852, 0.25, 0.6162], ["La", "4f", 0.3134, 0.5202, 0.7176], ["Au", "2e", 0.6698, 0.25, 0.9413], ["Al", "2e", 0.2331, 0.25, 0.4156]], "relaxed_in": "r²SCAN", "starting_structure": "a calculated one from the Alexandria database"}, "values": {"plasma_frequency_eV": 2.41, "rms_fermi_velocity_1e5_m_per_s": 2.55, "resistivity_times_mean_free_path_1e-16_ohm_m2": 23.3, "lowest_plasma_frequency_eV": 2.26, "highest_plasma_frequency_eV": 2.59, "resistivity_times_mean_free_path_along_best_axis_1e-16_ohm_m2": 20.3, "resistivity_times_mean_free_path_along_worst_axis_1e-16_ohm_m2": 25.6}, "ground_state": {"method": "r²SCAN", "program": "dft", "energy_above_hull_meV_per_atom": 42, "magnetic_order": "none"}, "notes_on_the_results": {"notes": ["The plasma frequency is 2.59 eV at 2° from the normal to the bc plane, 2.37 along b and 2.26 at 2° from c, with a root mean square of 2.41. On their own k-mesh, these sums have 1.04 states per eV and atom at the Fermi level.", "The resistivity times λ is 20.3 × 10⁻¹⁶ Ω m² at 2° from the normal to the bc plane, 24.7 along b and 25.6 at 2° from c, with a harmonic mean of 23.3."]}, "run_times": {"this_property": ["r²SCAN single point with band energies, 11 runs (12 atoms, 126 k-points): from 19 s (bands at 66 k-points) to 1.9 min (bands at 1,116 k-points) on 16 vCPUs (AMD EPYC), summing to 9.1 min.", "BoltzTraP2, band interpolation and Boltzmann transport, 4 runs (12 atoms): from 2 s (8 bands, 66 irreducible k-points) to 6 s (9 bands, 1,210 irreducible k-points) on 4 vCPUs (AMD EPYC), summing to 14 s.", "BoltzTraP2, band interpolation and Boltzmann transport (12 atoms, 9 bands, 3,346 irreducible k-points): 32 s on 32 vCPUs (AMD EPYC).", "Together these used 2.7 vCPU-hours."]}}